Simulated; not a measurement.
{"formula": "NiCr3P6Te2O24", "space_group": "P1", "property": "refractive index and optical absorption", "method": {"name": "r²SCAN+U by independent particles, moved to HSE06's gap, without excitons, local fields, phonons or spin–orbit coupling", "program": "dft", "known_error": "We have no test on magnets, and in our tests on 54 other crystals with direct gaps over 1.2 eV, it missed the refractive index measured below the gap by 3% on average."}, "notes": ["In a magnet one shift for all transitions is crude, and those within an ion's own shell, which colour many such crystals, are missing. If p, d or f levels of Te form a band edge, spin–orbit coupling mixes them, which can brighten a weak or forbidden transition, though not one that parity forbids, and can shrink the spread between polarisations.", "Spin–orbit coupling, which is left out, narrows the band gap by an estimated 0.12 eV, and may move the onsets by as much.", "The onsets share the error of HSE06's gap. In our tests on 44 magnetic insulators of 3d metals, HSE06 missed the measured gap, mostly an edge of absorption, by 0.7 eV on average, and was usually too wide.", "The remaining notes are on the crystal's structure and ground state.", "In our tests on oxides, the gap in r²SCAN with a U missed measured ones by 0.5 eV on average, and was about as often too wide as too narrow.", "With spin–orbit coupling a gap in r²SCAN+U is usually too narrow, so it needn't be nearer the real one than the gap without.", "r²SCAN+U can choose the wrong magnetic order, or give one to a crystal that really has none."], "caution": "The crystal's structure or ground state is in some doubt; see the notes after the results.", "values": {"refractive_index_at_long_wavelengths": 1.9, "electronic_permittivity": 3.6, "refractive_index_at_589_nm": 1.97, "refractive_index_at_589_nm_by_polarisation": {"at 6° from a": 1.9, "at 25° from b": 1.92, "nearly perpendicular to the ab plane": 2.08}, "birefringence_at_long_wavelengths": 0.144, "birefringence_at_589_nm": 0.177, "abbe_number": null, "onset_of_direct_absorption_at_1_per_μm_eV": 2.77, "onset_above_band_gap_eV": 0.56, "onset_of_direct_absorption_at_10_per_μm_eV": 2.96, "direct_absorption_at_589_nm_per_μm": 0, "efficiency_of_an_ideal_solar_cell_0.5_μm_thick_by_direct_absorption_percent": 4.8}, "structure": {"cell": {"a": 8.428, "b": 8.441, "c": 8.728, "alpha": 61.32, "beta": 62.02, "gamma": 60.13}, "sites": [["Ni", "1a", 0, 0, 0], ["Cr", "1a", 0.2911, 0.3028, 0.1046], ["Cr", "1a", 0.5023, 0.5091, 0.4824], ["Cr", "1a", 0.7999, 0.7982, 0.5891], ["P", "1a", 0.1299, 0.691, 0.7733], ["P", "1a", 0.1868, 0.6121, 0.2889], ["P", "1a", 0.4138, 0.1146, 0.7849], ["P", "1a", 0.6027, 0.9144, 0.2845], ["P", "1a", 0.6921, 0.4092, 0.7754], ["P", "1a", 0.9037, 0.2018, 0.2738], ["Te", "1a", 0.1337, 0.1391, 0.5922], ["Te", "1a", 0.6603, 0.6415, 0.0678], ["O", "1a", 0.0444, 0.258, 0.2851], ["O", "1a", 0.0632, 0.9091, 0.7724], ["O", "1a", 0.1394, 0.5521, 0.9618], ["O", "1a", 0.1765, 0.7639, 0.1061], ["O", "1a", 0.258, 0.0631, 0.7721], ["O", "1a", 0.2586, 0.4065, 0.2815], ["O", "1a", 0.3222, 0.6723, 0.6264], ["O", "1a", 0.3362, 0.1469, 0.965], ["O", "1a", 0.341, 0.6211, 0.3321], ["O", "1a", 0.3995, 0.0584, 0.283], ["O", "1a", 0.4299, 0.2873, 0.6161], ["O", "1a", 0.5441, 0.3397, 0.9438], ["O", "1a", 0.5971, 0.9344, 0.7808], ["O", "1a", 0.6056, 0.7201, 0.283], ["O", "1a", 0.6182, 0.8718, 0.467], ["O", "1a", 0.6919, 0.4278, 0.5944], ["O", "1a", 0.7008, 0.3879, 0.2828], ["O", "1a", 0.7012, 0.5834, 0.7813], ["O", "1a", 0.7579, 0.9614, 0.1134], ["O", "1a", 0.8644, 0.0345, 0.4407], ["O", "1a", 0.9064, 0.2465, 0.7782], ["O", "1a", 0.9513, 0.1934, 0.0896], ["O", "1a", 0.9728, 0.694, 0.7327], ["O", "1a", 0.9979, 0.6327, 0.4451]], "relaxed_in": "r²SCAN+U (U = 2.4 eV on Ni and 1 eV on Cr)", "starting_structure": "a calculated one from the Alexandria database"}, "ground_state": {"method": "r²SCAN+U", "program": "dft", "energy_above_hull_meV_per_atom": 92, "magnetic_order": "ferrimagnetic", "kind_of_order_is_decided_in_this_method": false}, "notes_on_the_results": {"notes": ["Every transition is moved up by 0.98 eV, which makes the least direct gap 2.65 eV, as in HSE06. The band gap in HSE06 is 2.21 eV, and without a phonon or the flip of a spin nothing is absorbed between the two.", "The transition across r²SCAN+U's least direct gap, at Γ, is forbidden or nearly so: its Kane energy 2|p|²/m is under 0.01 eV. The first transition at that point whose mean Kane energy is 1 eV or more lies 2.35 eV higher.", "Some polarisation reaches 1 per μm at 2.76 eV, and at 3.18 eV all of them do, a spread of 0.43 eV. The first polarisation lies at 49° from a and the last at 30° from a, 48° apart. In between, the strongest absorption falls back to 0.08 per μm, at 2.88 eV.", "Up to 10 eV, the mean ε₂, smoothed by 0.1 eV, has peaks of 0.73 at 3.0 eV and 3.0 at 6.8 eV.", "The mean index rises by 0.0751 from 656 to 486 nm, for an Abbe number of 12.9, which doesn't count, since the crystal absorbs at or near those wavelengths.", "Sunlight (AM1.5G) offers 10.4 mA/cm² above the band gap of 2.21 eV, of which a film 500 nm thick on a mirror, with no reflection at its front, absorbs 2.8 by direct transitions. With only the radiative loss of a perfect absorber with that gap, a film's efficiency would be 4.8%.", "The remaining notes are on the crystal's structure and ground state.", "The crystal's relaxation moved far from the starting structure.", "The crystal's relaxation began in space group R3 with 36 atoms in the primitive cell, and didn't keep that symmetry.", "The magnetic order is undecided, since the lowest states are too close to rank with confidence.", "The ground state's band edges weren't searched for again with spin–orbit coupling, so its gap with that may be too wide."]}, "run_times": {"this_property": ["HSE06 single point with band energies (36 atoms, 3×3×3 k-mesh, bands at 8 k-points, spin-polarised): 2.1 min on 32 vCPUs (AMD EPYC).", "r²SCAN+U single point with independent-particle optics (36 atoms, 108 k-points, 254 bands, k·p interpolation between the k-points, spin-polarised): 6.5 min on 16 vCPUs (AMD EPYC).", "r²SCAN+U single point with independent-particle optics (36 atoms, 108 k-points, 1 k-point for the optics, 70 empty bands, spin-polarised): 6.5 min on 16 vCPUs (AMD EPYC).", "Together these used 4.6 vCPU-hours."]}}